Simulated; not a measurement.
{"formula": "Bi12GeO20", "space_group": "I23", "property": "point defect", "of": {"defect": "interstitial O"}, "method": {"name": "HSE06 supercell at one k-point, with the atoms held where r²SCAN left them after a search in PBEsol, and corrected for its size", "program": "VASP 6.6.1, with our DFT code for the band gap and the permittivities, and pydefect 0.10.1 for the correction", "known_error": "This sort of defect wasn't checked systematically, but donors' levels deeper than 0.1 eV were 0.3 eV from measured ones on average, and anion vacancies' 0.5 eV."}, "notes": ["Each charge's spin was chosen in PBEsol, at a k-point that splits degenerate levels, so a higher one may be the true one. Only its likeliest places were calculated, so a lower one may have been missed. Only the nearest neighbours are listed, so longer bonds may be left out.", "The remaining notes are on the crystal's structure and ground state.", "With spin–orbit coupling a gap in r²SCAN is usually too narrow, so it needn't be nearer the real one than the gap without."], "caution": "Some of these results are doubtful; see the notes after them.", "values": {"host_band_gap_eV": 3.62, "stable_charges": [2, 0, -1, -2], "transition_levels": [{"charges": "+2/0", "above_valence_band_eV": 1.03, "below_conduction_band_eV": 2.59}, {"charges": "0/-1", "above_valence_band_eV": 1.44, "below_conduction_band_eV": 2.19}, {"charges": "-1/-2", "above_valence_band_eV": 1.5, "below_conduction_band_eV": 2.12}]}, "structure": {"cell": {"a": 10.191}, "sites": [["Bi", "24f", 0.0165, 0.1762, 0.6813], ["Ge", "2a", 0, 0, 0], ["O", "8c", 0.1004, 0.1004, 0.1004], ["O", "8c", 0.3049, 0.3049, 0.3049], ["O", "24f", 0.0127, 0.3663, 0.2514]], "relaxed_in": "r²SCAN", "starting_structure": "a measured one from the Crystallography Open Database"}, "ground_state": {"method": "r²SCAN", "program": "our DFT code", "energy_above_hull_meV_per_atom": 0, "magnetic_order": "none"}, "notes_on_the_results": {"notes": ["Charges from +2 to −2 were calculated, in a supercell of 66 atoms whose images lie 10.2 Å apart. There, at one mean-value k-point, away from Γ, VASP relaxed 13 defect structures with PBEsol, and then, with r²SCAN, the best at each charge that the defect held. A relaxation stops, often at its first step in the second functional, once it is predicted to gain under 4 meV more in the first or 8 meV in the second, and that gain is counted. One that runs out of steps may have up to 50 meV left. The size correction (after Kumagai and Oba) uses a static permittivity of 37.", "VASP then ran HSE06 on six of the defect's structures and on the perfect cell, with the atoms held. Those are the states that were stable in r²SCAN or might become so, and the hybrid hasn't tested any other charge. The valence-band top is the perfect cell's highest level, moved by r²SCAN's step from its k-point to the true top, and the gap of 3.6 eV is HSE06's by our DFT code. These values leave out spin–orbit coupling, which narrows the ground state's gap by 0.32 eV.", "As the Fermi level rises through the gap, the defect's charge goes from +2 to 0, then −1, then −2. (+2/0) lies 1.03 eV above the valence-band top and 2.59 eV below the conduction-band bottom. It takes more than one electron at once (negative U), and there the charge +1 lies 0.12 eV higher. (0/−1) lies 1.44 eV above the valence-band top and 2.19 eV below the conduction-band bottom. (−1/−2) lies 1.50 eV above the valence-band top and 2.12 eV below the conduction-band bottom.", "Counting from the valence-band top, the study from r²SCAN's energies, in the same gap, has (+2/0) at 1.06 eV; (0/−1) at 1.40 eV; (−1/−2) at 1.50 eV.", "At a charge of −2, it has 4 Bi at 2.39 to 2.42 Å and 2 O at 2.92 Å. At a charge of −1, with one unpaired electron and 63% of the atoms' spin on one O, it has 4 Bi at 2.48 Å and 8 O at 2.91 to 2.94 Å. At a charge of 0, it has 2 Bi at 2.01 to 2.39 Å. At a charge of +2, it has 2 Bi at 2.08 Å.", "The charge −1 is stable by only 0.03 eV, which is within this method's error, so it may not be stable at all. In such a compound of Bi, HSE06's gap may be too wide as well as too narrow, and the levels' depths err with it.", "The remaining notes are on the crystal's structure and ground state.", "The ground state's band edges weren't searched for again with spin–orbit coupling, so its gap with that may be too wide.", "Without spin–orbit coupling, a wide gap in r²SCAN of an oxide of Bi is typically within about 10% of the measured edge of absorption."]}, "run_times": {"this_property": ["Our DFT code, r²SCAN single point (33 atoms, 5×5×5 k-mesh): 55 s on 4 vCPUs (Intel Xeon 6975P-C).", "Our DFT code, HSE06 single point with band energies (33 atoms, 3×3×3 k-mesh, bands at 2 k-points): 2.7 min on 16 vCPUs (Intel Xeon).", "Our DFT code, r²SCAN single point with band energies (33 atoms, 32 k-points, bands at 4 k-points): 27 s on 4 vCPUs (AMD EPYC).", "Our DFT code, r²SCAN DFPT Γ-point phonons, permittivity and Born charges with their ground state (33 atoms, 3×3×3 k-mesh, further k-points of its own for the field's response): 2.0 min on 16 vCPUs (AMD EPYC).", "pydefect, finite-size charge corrections, 26 runs: 2 to 5 s each on 4 vCPUs (AMD EPYC), summing to 74 s.", "Its runs, timed or not, include those on the perfect crystal, and the semilocal search for the defect's structures."]}}